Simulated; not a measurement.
{"property": "XPS core-level shifts at a defect", "host": "zinc-blende GaAs", "formula": "GaAs", "space_group": "F-43m", "defect": "Cu on a site of Ga next to Si on a site of Ga", "symbol": "Cu_Ga–Si_Ga(-1)", "charge": -1, "series": ["Core-level shifts of Cu in zinc-blende GaAs", "Core-level shifts of Si in zinc-blende GaAs", "Core-level shifts of the host's atoms around a guest on a site of Ga next to Si on a site of Ga in zinc-blende GaAs"], "method": "Every value is calculated by DFT, and not measured, in the plane-wave PAW program VASP 6.6.1. The cell has 216 sites, on a lattice from r²SCAN in our DFT code, with one mean-value k-point, a cutoff of 410 eV, a finer grid for the density than usual and the PAW files As_GW, Cu, Ga_GW and Si_GW. The start is the lowest state of this charge in an earlier search of many sites, shapes and spins, in r²SCAN and HSE06. Its relaxation is in the meta-GGA r²SCAN, as a closed shell. That state's bonds, charges and core levels are used to choose at most three atoms, within 5.5 Å of the defect. On that structure, r²SCAN, the screened hybrid HSE06 and the GGA PBEsol give each one's binding energy as the difference of two total energies (ΔSCF), without and with a whole core hole. Its electron leaves the cell, the valence electrons relax, and the atoms and the other core electrons are held. The hole has no spin, and there is no spin–orbit coupling. Such an energy holds a constant of the PAW file, so only its shift is given, from a reference in the same supercell. Our own code aligns each cell with the perfect one by its far atoms' core levels, and takes out the potential of a charged defect's images, as Kumagai and Oba's point charges (Phys. Rev. B 89, 195205) in the crystal's calculated static permittivity. Bader charges are from critic2, with the smooth valence density summed in the whole density's basins, so they can differ from all-electron ones. The warm-ups start from neutral atoms' density, which in a charged cell draws a harmless warning from VASP's mixer (BRMIX).", "definitions": "A positive shift is to a higher binding energy. It's that between two peaks of one sample, with one Fermi level, in the limit of few defects. A defect that moves the Fermi level also moves all the peaks together, which isn't counted. A charged defect's own potential is counted, with no screening by free carriers or by a nearby defect of the other sign. The initial-state part is from the Kohn–Sham core level in the ground state, and the screening part is the rest, which is negative where the electrons screen the hole better than at the reference. The final state is the one that an SCF with a closed shell reached, and there are no satellites, widths or intensities. Few atoms lie beside a dilute defect, so a shift doesn't show that its peak could be seen. A small v is a vacancy.", "lab_check": "This method missed its lab check, whose mark was a mean miss of 25%. On 36 shifts of a host's atom with one or two known bonds changed, r²SCAN's mean miss was 0.63 eV, or 56% of the measured shifts' mean size (59% in HSE06 and 52% in PBEsol). Of the 34 that were measured at 0.3 eV or more, it gave 33 the right sign and 1 almost no shift, but it gave the smaller shift of Si–H in silicon the wrong sign. All are lines of O, C, Si, Ge or As, so no metal's line was checked, and none was measured at a lone defect in a bulk crystal. They are of the same bond at a surface, at an interface or in a film, where its strain, screening and charge differ. Our shift was too large in 13 of the 14 where our defect was charged (mostly O–H), and too small in 15 of the 22 where it was neutral. On 6 shifts between two forms of a guest, mostly in heavily doped or implanted samples, r²SCAN's mean miss was 2.55 eV (89%), with every sign right. Most of that miss is from two shifts in SiO₂ between forms of opposite charge, which it made about 2.5 times too large.", "known_error": "In our tests in r²SCAN, a cell about twice as large moved 35 shifts at 16 charged defects by a mean 0.02 eV (1.5% of their mean size) and at most 0.08, and 12 shifts at 6 neutral ones by a mean 0.04 eV (6%) and at most 0.15, at a deep defect in silicon. A cutoff of 600 eV with harder PAW files for the light elements moved 20 shifts by a mean 0.01 eV (0.7%). Like atoms' core levels in the perfect cells differ by up to 0.04 eV, and mostly by under 0.01, so a shift of under 0.1 eV means little. Searching 61 defects again, with three times the random moves, found a lower state at 7 of their 183 stable charges (4%).", "notes": ["With one k-point, atoms that should be alike beside a deep defect in silicon can differ in their places and shifts, and the most shifted of them is the one given. This host's narrow gap probably gives it the same error.", "In our tests on a few gas molecules, the frozen core of this PAW file for Si made Si 2p shifts about 10% larger than all-electron ΔSCF's in PySCF with bonds to F or Cl, and about 20% with bonds to O.", "This PAW file for As freezes the shallow 3d shell that holds the hole, which can put its shifts off, above all beside O or F. "], "lines": [{"line": "Cu 2p", "atom": "Cu1", "which": "the defect's own Cu", "neighbours_in_r²SCAN": "4 As at 2.35 to 2.37 Å", "Bader_charge_in_r²SCAN_e": 0.19, "against": "the line of Cu_Ga(-2) in the same crystal", "shift_eV": {"r²SCAN": 0.29, "HSE06": 0.3, "PBEsol": 0.27}, "agreement_between_methods": "The three methods agree on the sign. They span 0.03 eV, or 10% of their mean size.", "parts_in_r²SCAN_eV": {"initial_state": 0.29, "screening": 0.0}, "alignment_and_images_included_in_r²SCAN_eV": 0.18, "reference_sites_in_r²SCAN": [{"neighbours": "4 As at 2.35 to 2.36 Å", "Bader_charge_e": 0.18}]}, {"line": "Si 2p", "atom": "Si2", "which": "the defect's own Si", "neighbours_in_r²SCAN": "4 As at 2.37 to 2.41 Å", "Bader_charge_in_r²SCAN_e": 1.14, "against": "the line of Si_Ga(+1) in the same crystal", "note": "With the hole in the reference the far atoms feel only part of the charge that they do of a hole in the perfect crystal (73% in PBEsol). So some charge may have fallen towards that hole, or another final state may lie close by, and this shift is less sure.", "shift_eV": {"r²SCAN": -0.61, "HSE06": -0.6, "PBEsol": -0.56}, "agreement_between_methods": "The three methods agree on the sign. They span 0.05 eV, or 8% of their mean size.", "parts_in_r²SCAN_eV": {"initial_state": -0.59, "screening": -0.02}, "alignment_and_images_included_in_r²SCAN_eV": -0.35, "reference_sites_in_r²SCAN": [{"neighbours": "4 As at 2.39 Å"}]}, {"line": "As 3d", "atom": "As6", "which": "the As whose bonds the defect changes most, or one of several such, which is on or near a site of its own, 2.4 Å from the nearest part of the defect", "neighbours_in_r²SCAN": "1 Cu at 2.37 Å, 1 Si at 2.37 Å and 2 Ga at 2.46 Å", "Bader_charge_in_r²SCAN_e": -0.66, "against": "the line of As in the perfect crystal", "shift_eV": {"r²SCAN": -0.29, "HSE06": -0.3, "PBEsol": -0.27}, "agreement_between_methods": "The three methods agree on the sign. They span 0.03 eV, or 10% of their mean size.", "parts_in_r²SCAN_eV": {"initial_state": -0.32, "screening": 0.03}, "alignment_and_images_included_in_r²SCAN_eV": -0.18, "reference_sites_in_r²SCAN": [{"neighbours": "4 Ga at 2.45 Å", "Bader_charge_e": -0.67}]}], "structure_in_r²SCAN": {"shape": "One Cu lies on a 4-fold site of Ga, with 4 As at 2.35 to 2.37 Å. One Si lies on a 4-fold site of Ga, with 4 As at 2.37 to 2.41 Å. Those two atoms are 3.95 Å apart.", "largest_force_eV_per_Å": 0.02, "triplet_above_the_closed_shell_at_this_structure_and_k_point_eV": 1.3, "nearest_and_most_shifted_atoms": {"columns": "atom, x, y and z (Å from the defect's middle), Bader charge (e), and initial-state shift (eV; As 3d, Cu 2p, Ga 2p and Si 2p) from its own site in the perfect crystal, or for one of the defect's own atoms from its reference. The initial-state shifts of Ga are rough here, with the d shell frozen, which has moved them by up to 0.6 eV, or more than their size", "rows": ["Cu1 -1.397 1.397 0.028 +0.19 +0.29", "Si2 1.397 -1.397 -0.028 +1.14 -0.59", "As3 -0.064 2.794 1.376 -0.59 -0.71", "As4 -2.794 0.064 1.376 -0.59 -0.71", "As5 -2.761 2.761 -1.335 -0.58 -0.70", "As6 -0.012 0.012 -1.303 -0.66 -0.32", "As7 2.812 -2.812 -1.359 -0.76 +0.18", "As8 2.774 -0.028 1.399 -0.75 +0.14", "As9 0.028 -2.774 1.399 -0.75 +0.14", "Ga10 1.416 1.366 -2.774 +0.66 -0.23", "Ga11 -1.367 -1.416 -2.774 +0.66 -0.23", "Ga12 -1.477 -1.345 2.821 +0.65 -0.27", "Ga13 1.345 1.477 2.821 +0.65 -0.27", "Ga14 1.384 4.233 0.080 +0.66 -0.38", "Ga15 -4.233 -1.384 0.081 +0.66 -0.38", "Ga16 -4.207 4.207 -0.023 +0.66 -0.37", "Ga17 -1.470 4.218 -2.773 +0.65 -0.40", "Ga18 -4.218 1.470 -2.773 +0.65 -0.40", "Ga19 -1.370 4.226 2.830 +0.66 -0.40", "Ga20 -4.226 1.370 2.830 +0.66 -0.40"]}, "references": {"Cu_Ga(-2)": "One Cu lies on a 4-fold site of Ga, with 4 As at 2.35 to 2.36 Å.", "Si_Ga(+1)": "One Si lies on a 4-fold site of Ga, with 4 As at 2.39 Å."}, "primitive_cell_Å": ["2.8340 -2.8341 0.0000", "-2.8340 0.0000 -2.8340", "2.8340 2.8341 0.0000"], "supercell_matrix": [[3, 6, 3], [3, 0, 3], [3, 0, -3]], "nearest_image_Å": 17}, "run_times": ["r²SCAN relaxation in VASP, with core levels and a triplet's single point, 3 runs (216 atoms): 1,169 to 2,757 s each on 16 vCPUs (AMD EPYC).", "r²SCAN relaxation of the perfect cell in VASP, with core levels (216 atoms): 655 s on 16 vCPUs (AMD EPYC).", "r²SCAN single point in VASP, and its Bader charges in critic2, 4 runs (216 atoms): 976 to 1,359 s each on 16 vCPUs (AMD EPYC, Intel Xeon).", "r²SCAN single points without a core hole and with each, in VASP, from a semilocal warm-up, 4 runs (216 atoms): 717 to 2,038 s each on 16 vCPUs (AMD EPYC, Intel Xeon).", "HSE06 single point without a core hole, in VASP, from a semilocal warm-up, 4 runs (216 atoms): 1,531 to 2,765 s each on 16 vCPUs (AMD EPYC).", "HSE06 single point with a core hole, in VASP, from a semilocal warm-up, 6 runs (216 atoms): 1,321 to 2,628 s each on 16 vCPUs (AMD EPYC, Intel Xeon).", "PBEsol single points without a core hole and with each, in VASP, from a semilocal warm-up, 4 runs (216 atoms): 416 to 1,347 s each on 16 vCPUs (AMD EPYC, Intel Xeon).", "PBEsol single point without a core hole, in VASP, from a semilocal warm-up (216 atoms): 140 s on 16 vCPUs (Intel Xeon)."]}